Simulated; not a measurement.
{"formula": "TaMn2", "space_group": "P6_3/mmc", "property": "relaxed structure and ground state", "method": {"name": "vdW-DF3-opt2", "program": "VASP 6.6.1", "in_general": "The crystal is relaxed with density functional theory in VASP, a plane-wave PAW code, using vdW-DF3-opt2, a nonlocal van der Waals functional, with spin. DFT starts from a learned potential's guess (PET-MAD or PET-OMat) where that lies near the starting structure, and from the starting structure too where the guess goes far. A few collinear magnetic orders are tried wherever a moment survives, and the relaxation keeps the starting symmetry unless such an order lowers it. All this is at 0 K, for perfectly ordered crystals, without zero-point energy, spin–orbit coupling or a Hubbard U. VASP gives the energies, forces and stresses, and our own optimiser moves the atoms and the cell, with the stress corrected for the finite cutoff.", "caveats": ["This functional's exchange is a GGA's, which makes a magnetic insulator's gap far too narrow, or closes it. In our test rev-vdW-DF2 gave NiCl₂ 1.0 eV, where HSE06 gave 4.2."]}, "notes": ["This functional's exchange is a GGA's, which makes a magnetic insulator's gap far too narrow, or closes it. In our test rev-vdW-DF2 gave NiCl₂ 1.0 eV, where HSE06 gave 4.2."], "caution": "Some of these results are doubtful; see the notes after them.", "structure": {"cell": {"a": 4.769, "c": 7.857}, "sites": [["Ta", "4f", "1/3", "2/3", 0.0636], ["Mn", "2a", 0, 0, 0], ["Mn", "6h", 0.8281, 0.6562, 0.25]], "relaxed_in": "vdW-DF3-opt2", "starting_structure": "a calculated one from the Materials Project", "before_relaxation": {"space_group": "P6_3/mmc", "cell": {"a": 4.952, "c": 7.869}, "sites": [["Ta", "4f", "1/3", "2/3", 0.0603], ["Mn", "2a", 0, 0, 0], ["Mn", "6h", 0.8301, 0.6602, 0.25]]}}, "values": {"volume_Å3_per_atom": 12.9, "density_g_per_cm3": 12.48, "formation_energy_eV_per_atom": -0.267, "band_gap_eV": 0.0, "magnetic_order": "antiferromagnetic", "net_spin_moment_μB_per_formula_unit": 0.0, "largest_atomic_spin_moment_μB": 0.77}, "notes_on_the_results": {"notes": ["Relaxed TaMn₂: space group P6_3/mmc, 12 atoms in the primitive cell, 12.90 Å³ per atom, 12.48 g/cm³", "Neighbours: Ta has 12 Mn at 2.80 Å and 4 Ta at 2.93 Å. Mn1 has 6 Mn at 2.42 Å and 6 Ta at 2.80 Å [icosahedron]. Mn2 has 6 Mn (2 at 2.31, 2 at 2.42 and 2 at 2.46 Å) and 6 Ta at 2.80 Å [icosahedron].", "Formation energy: −0.267 eV per atom, from bcc Ta (space group Im-3m) and antiferromagnetic fcc Mn (space group Fm-3m, not its usual form).", "Magnetism: undecided, since the lowest states are too close to rank with confidence. The results here are for one of them, which is antiferromagnetic, with no net moment. Spins are opposed in 2/3 of the Mn2–Mn2 pairs at 2.31 Å and in none of the Mn1–Mn2 pairs at 2.42 Å. The moments within atomic spheres, whose radii are about 0.4 of each atom's shortest bond and so grow with it, are Mn1 ±0.77; Mn2 ±0.57 and ±0.44 μB. DFT often gives a metal weak moments that the real one lacks, so these may not be real.", "This is the lowest state found from 34 collinear starts. On the structure relaxed from parallel spins, rougher runs with fewer k-points give the states these energies in meV per Mn, by the share of pairs that are opposed: this order (2/3 of Mn2–Mn2 at 2.31 Å and none of Mn1–Mn1 at 3.91 Å), −3.0; no moments, 0. With each relaxed and with the full k-points, this state lies 4.5 meV per Mn below the state without moments.", "This order shifts atoms by up to 0.02 Å, which is averaged out in the structure above.", "Band gap (vdW-DF3-opt2): none, so it is a metal. The density of states at the Fermi level, averaged over about 0.1 eV, is 1.25 per eV per atom."]}, "run_times": {"this_calculation": ["VASP, vdW-DF3-opt2 single point, 35 runs (12 atoms): from 84 s (196 k-points, light settings) to 17 min (196 k-points, spin-polarised, light settings) on 16 vCPUs, summing to 3.9 h.", "VASP, vdW-DF3-opt2 single point, 7 runs (24 atoms, spin-polarised): from 12 min (96 k-points, light settings) to 23 min (250 k-points) on 32 vCPUs, summing to 2.1 h.", "The learned potential PET-OMat, finite-difference Hessian to precondition DFT's relaxation, 8 runs: from 7 s (12 atoms) to 14 s (24 atoms) on 4 vCPUs, summing to 87 s.", "VASP, vdW-DF3-opt2 relaxation, 5 runs (12 atoms): from 5.7 min (196 k-points, 4 steps) to 73 min (144 k-points, spin-polarised, 8 steps) on 16 vCPUs, summing to 2.5 h.", "VASP, vdW-DF3-opt2 relaxation, 3 runs (24 atoms, spin-polarised): from 58 min (72 k-points, 4 steps) to 1.7 h (60 k-points, 12 steps) on 32 vCPUs (AMD EPYC), summing to 3.9 h.", "VASP, vdW-DF3-opt2 single point with band energies (24 atoms, 160 k-points, bands at 102 k-points, spin-polarised): 72 min on 32 vCPUs (AMD EPYC).", "Together these used 333 vCPU-hours."]}}